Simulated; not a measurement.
{"material": "amorphous TiO₂", "defect": "Co in place of Ti", "method": "These results are calculated by density functional theory, in the hybrid HSE06 unless a key names another functional. The film is modelled by 6 periodic cells, with no surface, which were chosen from 8 for a low energy and a wide gap. First the learned potential PET-MAD-S 1.6 quenched them from the melt at about 50 K/ps, with springs to keep hot anions from pairing. r²SCAN then aged each by keeping whichever of over 100 local disturbances lowered it, and r²SCAN+rVV10 relaxed it to zero stress. Plain r²SCAN then relaxed its atoms once more. Each site is a random Ti atom of a cell. The film only relaxes about the defect, and isn't melted or annealed with it, so an impurity that was there during growth may be bonded otherwise. Our plane-wave PAW DFT code relaxed each charge at fixed volume and spin, first in r²SCAN (500 eV) from distorted starts and from the neighbouring charges' structures, and then in HSE06 (450 eV) from the best of those, and at some sites also from the bond that two holes make in the cell with nothing added, at Γ. Spin–orbit coupling and zero-point motion are left out. Charged cells have Kumagai and Oba's correction, and vertical levels that of Gake et al., both in our own code, with the film's dielectric constants from perturbation theory in r²SCAN, at Γ in one to three of its cells. A carrier that is trapped away from the defect gets a point charge of its own, even in a neutral cell. Where such a neutral has one pair and no spin, the defect's point charge is shifted by the dipole of the ions' moves. With a distant carrier the correction is rough, and can be off by more than the error stated below.", "known_error": "In our tests, mostly on vacancies, H and main-group guests in oxides and nitrides, a site's thermodynamic level in HSE06 moved by 0.05 eV in VASP at the same structures (root mean square), by 0.2 in a cell four times as large, and by 0.2 with 60% more starts, which moved a mean of six sites by 0.1. Most hardly moved, and a few by 1 eV or more. Those starts moved HSE06's vertical levels by 0.4 eV, and formation energies in both HSE06 and r²SCAN by 0.2, apart from two sites in Si₃N₄. Where we compared them, HSE06's gaps of such cells lay from about 1.5 eV under measured ones (SiO₂ and AlN) to about 1 over (Nb₂O₅), so whether a level near an edge is in a real film's gap isn't settled.", "check_against_measurements": "In HSE06, eleven vertical levels in amorphous oxides were 0.9 eV from measured absorption, photoemission and detrapping energies (root mean square), which misses our bar of 0.6, though an absorption also has the attraction that these leave out. The error in a change was 1.2 eV, against 2.1 for predicting none. HSE06's thermodynamic levels in two silicate glasses failed against redox potentials in melts: under 80% of pairs were in order, and changes were worse than predicting none. A melt compensates each charge and these cells don't, and the errors follow the defect's charge, by about 1 eV for each unit.", "definitions": "A level is the Fermi level at which two relaxed charges are equal in energy, whatever barrier lies between them. A vertical level keeps the atoms of its first charge, and has no attraction between electron and hole. Each method's edges are its own highest filled and lowest empty levels of the same cell with nothing added. They can be tail states, and they and the film's own traps can lie on the miscoordinated atoms that a fast quench leaves. U is the level at which a charge gains an electron less that at which it loses one. It is given only at sites where every carrier is on or beside the defect, and the spin on the Co changes in both steps with no bond between anions made or broken, so its mean needn't be the difference of the mean levels. A carrier counts as spread if under about half of it lies in a sphere of 15 atoms' volume. So small a cell can't hold a shallow, hydrogen-like state. A state with no unpaired electron is spin-restricted. Each method has its own state of each charge, which is the lowest that it found before any correction, except that one with a spread carrier has to be 0.7 eV lower to count, and one with a carrier trapped elsewhere 0.5 eV. Charges that weren't tried can be lower, as the film itself can trap further carriers. A bond is any contact within 0.45 Å of the covalent radii's sum that no third atom bridges at over 80°. But two cations, or two anions, that have two N or O neighbours in common count as bonded only if they share a filled orbital near the gap. Formation energies have the Fermi level at the method's own valence edge, and exchange atoms with fcc Co and ω-Ti. They leave out what the glass itself gained, where undoing the defect shows a gain. If the Co held all the change, its formal valence would be the charge plus 4.", "charges_tried": ["+1", "0", "−1", "−2", "−3"], "sites": 6, "levels": [{"charges": "+1/0", "above_valence_edge_in_hse06_ev": null, "below_conduction_edge_in_hse06_ev": null, "above_valence_edge_by_site_in_hse06_ev": [1.66, 2.16, null, null, null, 2.18], "above_valence_edge_in_r2scan_ev": null, "notes_on_hse06": ["At 3 of the 6 sites a carrier lies mainly on the film's atoms beyond the defect's first neighbours at charge +1, in a trap that the film has anyway or that the defect made.", "At 3 of the 6 sites there is no value, as at charge +1 and 0 two holes may do better in the bond that they make in the cell with nothing added, which the search didn't settle."]}, {"charges": "0/−1", "above_valence_edge_in_hse06_ev": null, "below_conduction_edge_in_hse06_ev": null, "above_valence_edge_by_site_in_hse06_ev": [1.51, 1.45, null, null, null, 1.44], "above_valence_edge_in_r2scan_ev": null, "notes_on_hse06": ["At 3 of the 6 sites there is no value, as at charge 0 two holes may do better in the bond that they make in the cell with nothing added, which the search didn't settle."]}, {"charges": "−1/−2", "above_valence_edge_in_hse06_ev": {"mean": 2.22, "standard_deviation": 0.38, "sites": 6}, "below_conduction_edge_in_hse06_ev": {"mean": 2.02, "standard_deviation": 0.38, "sites": 6}, "above_valence_edge_by_site_in_hse06_ev": [2.77, 2.11, 1.91, 2.34, 1.72, 2.47], "above_valence_edge_in_r2scan_ev": {"mean": 1.93, "standard_deviation": 0.42, "sites": 6}}, {"charges": "−2/−3", "above_valence_edge_in_hse06_ev": {"mean": 3.64, "standard_deviation": 0.09, "sites": 6}, "below_conduction_edge_in_hse06_ev": {"mean": 0.6, "standard_deviation": 0.08, "sites": 6}, "above_valence_edge_by_site_in_hse06_ev": [3.68, 3.64, 3.7, 3.58, 3.76, 3.5], "above_valence_edge_in_r2scan_ev": {"mean": 3.1, "standard_deviation": 0.11, "sites": 6}, "notes_on_hse06": ["At all 6 sites a carrier lies mainly on the film's atoms beyond the defect's first neighbours at charge −3, in a trap that the film has anyway or that the defect made."]}, {"charges": "+1/−1", "above_valence_edge_in_hse06_ev": null, "below_conduction_edge_in_hse06_ev": null, "above_valence_edge_by_site_in_hse06_ev": [1.58, 1.81, null, null, null, 1.81], "above_valence_edge_in_r2scan_ev": null, "notes_on_hse06": ["At 3 of the 6 sites a carrier lies mainly on the film's atoms beyond the defect's first neighbours at charge +1, in a trap that the film has anyway or that the defect made.", "At 3 of the 6 sites there is no value, as at charge +1 two holes may do better in the bond that they make in the cell with nothing added, which the search didn't settle."]}, {"charges": "+1/−2", "above_valence_edge_in_hse06_ev": null, "below_conduction_edge_in_hse06_ev": null, "above_valence_edge_by_site_in_hse06_ev": [1.98, 1.91, null, null, null, 2.03], "above_valence_edge_in_r2scan_ev": null, "notes_on_hse06": ["At 3 of the 6 sites a carrier lies mainly on the film's atoms beyond the defect's first neighbours at charge +1, in a trap that the film has anyway or that the defect made.", "At 3 of the 6 sites there is no value, as at charge +1 two holes may do better in the bond that they make in the cell with nothing added, which the search didn't settle."]}], "vertical_levels": [{"from_charge": "0", "to_charge": "+1", "above_valence_edge_in_hse06_ev": null, "below_conduction_edge_in_hse06_ev": null, "above_valence_edge_by_site_in_hse06_ev": [null, 1.2, null, null, null, null], "notes_on_hse06": ["At 5 of the 6 sites there is no value, as a carrier lay away from the defect, the orbital nearest the gap wasn't the defect's, the changed state wasn't found on it, a calculation failed, or a relaxed state is in doubt. Any mean leaves such sites out."]}, {"from_charge": "0", "to_charge": "−1", "above_valence_edge_in_hse06_ev": null, "below_conduction_edge_in_hse06_ev": null, "above_valence_edge_by_site_in_hse06_ev": [2.32, null, null, null, null, 2.75], "notes_on_hse06": ["At 4 of the 6 sites there is no value, as a carrier lay away from the defect, the orbital nearest the gap wasn't the defect's, the changed state wasn't found on it, a calculation failed, or a relaxed state is in doubt. Any mean leaves such sites out."]}, {"from_charge": "−1", "to_charge": "0", "above_valence_edge_in_hse06_ev": {"mean": 0.39, "standard_deviation": 0.3, "sites": 5}, "below_conduction_edge_in_hse06_ev": {"mean": 3.84, "standard_deviation": 0.3, "sites": 5}, "above_valence_edge_by_site_in_hse06_ev": [0.82, 0.0, null, 0.26, 0.48, 0.4], "notes_on_hse06": ["At 1 of the 6 sites there is no value, as a carrier lay away from the defect, the orbital nearest the gap wasn't the defect's, the changed state wasn't found on it, a calculation failed, or a relaxed state is in doubt. Any mean leaves such sites out."]}, {"from_charge": "−1", "to_charge": "−2", "above_valence_edge_in_hse06_ev": {"mean": 3.31, "standard_deviation": 0.24, "sites": 5}, "below_conduction_edge_in_hse06_ev": {"mean": 0.92, "standard_deviation": 0.27, "sites": 5}, "above_valence_edge_by_site_in_hse06_ev": [null, 3.0, 3.21, 3.25, 3.6, 3.5], "notes_on_hse06": ["At 1 of the 6 sites there is no value, as a carrier lay away from the defect, the orbital nearest the gap wasn't the defect's, the changed state wasn't found on it, or a calculation failed. Any mean leaves such sites out."]}, {"from_charge": "−2", "to_charge": "−1", "above_valence_edge_in_hse06_ev": {"mean": 1.27, "standard_deviation": 0.34, "sites": 6}, "below_conduction_edge_in_hse06_ev": {"mean": 2.97, "standard_deviation": 0.35, "sites": 6}, "above_valence_edge_by_site_in_hse06_ev": [1.65, 1.26, 0.86, 1.49, 0.85, 1.51]}], "u_by_charge_in_hse06_ev": {"−1": null}, "states_in_hse06": [{"charge": "+1", "sites_by_where_its_carriers_lie": null, "sites_where_it_is_the_lowest_of_the_charges_tried_somewhere_in_the_gap": 3, "sites_where_the_lowest_charge_is_unknown_as_one_has_no_energy": 3, "sites_by_unpaired_electrons": null, "sites_by_element_with_most_spin": null, "sites_with_a_new_bond_between_anions": null, "spin_on_the_added_Co_where_the_state_has_unpaired_electrons": null, "bonds_of_the_added_Co": null, "formation_energy_in_r2scan_ev": null}, {"charge": "0", "sites_by_where_its_carriers_lie": null, "sites_where_it_is_the_lowest_of_the_charges_tried_somewhere_in_the_gap": 0, "sites_where_the_lowest_charge_is_unknown_as_one_has_no_energy": 3, "sites_by_unpaired_electrons": null, "sites_by_element_with_most_spin": null, "sites_with_a_new_bond_between_anions": null, "spin_on_the_added_Co_where_the_state_has_unpaired_electrons": null, "bonds_of_the_added_Co": null, "formation_energy_in_r2scan_ev": null}, {"charge": "−1", "sites_by_where_its_carriers_lie": {"on or beside the defect": 6}, "sites_where_it_is_the_lowest_of_the_charges_tried_somewhere_in_the_gap": 3, "sites_where_the_lowest_charge_is_unknown_as_one_has_no_energy": 3, "sites_by_unpaired_electrons": {"4": 3, "2": 2, "0": 1}, "sites_by_element_with_most_spin": {"Co": 5}, "spin_on_the_added_Co_where_the_state_has_unpaired_electrons": {"mean": 2.65, "standard_deviation": 0.7, "sites": 5}, "bonds_of_the_added_Co": {"O": {"mean_number": 5.2, "mean_length_angstrom": 1.92}}, "formation_energy_in_r2scan_ev": {"mean": 8.55, "standard_deviation": 0.21, "sites": 6}}, {"charge": "−2", "sites_by_where_its_carriers_lie": {"on or beside the defect": 6}, "sites_where_it_is_the_lowest_of_the_charges_tried_somewhere_in_the_gap": 3, "sites_where_the_lowest_charge_is_unknown_as_one_has_no_energy": 3, "sites_by_unpaired_electrons": {"3": 6}, "sites_by_element_with_most_spin": {"Co": 6}, "spin_on_the_added_Co_where_the_state_has_unpaired_electrons": {"mean": 2.71, "standard_deviation": 0.02, "sites": 6}, "bonds_of_the_added_Co": {"O": {"mean_number": 5.5, "mean_length_angstrom": 2.06}}, "formation_energy_in_r2scan_ev": {"mean": 10.48, "standard_deviation": 0.44, "sites": 6}}, {"charge": "−3", "sites_by_where_its_carriers_lie": {"some trapped elsewhere in the film": 6}, "sites_where_it_is_the_lowest_of_the_charges_tried_somewhere_in_the_gap": 3, "sites_where_the_lowest_charge_is_unknown_as_one_has_no_energy": 3, "sites_by_unpaired_electrons": {"4": 4, "2": 2}, "sites_by_element_with_most_spin": {"Co": 6}, "spin_on_the_added_Co_where_the_state_has_unpaired_electrons": {"mean": 2.7, "standard_deviation": 0.02, "sites": 6}, "bonds_of_the_added_Co": {"O": {"mean_number": 5.3, "mean_length_angstrom": 2.04}}, "formation_energy_in_r2scan_ev": {"mean": 13.58, "standard_deviation": 0.37, "sites": 6}}], "film": {"cells": 6, "atoms_in_a_cell": {"O": 72, "Ti": 36}, "atoms_of_all_its_cells_by_number_of_bonds_in_r2scan": {"O": {"2": 92, "3": 292, "4": 48}, "Ti": {"4": 3, "5": 57, "6": 137, "7": 19}}, "density_in_r2scan_rvv10_g_per_cm3": 3.85, "static_dielectric_constant_in_r2scan": 33.0, "electronic_dielectric_constant_in_r2scan": 5.6, "gap_in_hse06_ev": 4.24, "gap_in_r2scan_ev": 2.98, "cells_found_to_trap_one_hole_stably_with_nothing_added_in_hse06": "6 of 6", "level_of_that_hole_above_valence_edge_in_hse06_ev": {"mean": 1.12, "standard_deviation": 0.08, "sites": 6}, "cells_found_to_trap_one_electron_stably_with_nothing_added_in_hse06": "6 of 6", "level_of_that_electron_above_valence_edge_in_hse06_ev": {"mean": 3.54, "standard_deviation": 0.08, "sites": 6}}, "run_times": ["a batch of r²SCAN relaxations in our DFT code, 158 runs (108 atoms): 12 to 1,582 s each on 16 vCPUs (AMD EPYC, Intel Xeon).", "a batch of HSE06 relaxations in our DFT code, 55 runs (108 atoms): 41 to 2,335 s each on 16 vCPUs (AMD EPYC).", "a batch of HSE06 single points in our DFT code, 6 runs (108 atoms): 395 to 712 s each on 16 vCPUs (AMD EPYC).", "a further HSE06 relaxation in our DFT code, 5 runs (108 atoms): 48 to 628 s each on 16 vCPUs (Intel Xeon).", "a further HSE06 relaxation in our DFT code, 12 runs (108 atoms): 288 to 947 s each on 8 vCPUs (Intel Xeon).", "a further r²SCAN relaxation in our DFT code, 2 runs (108 atoms): 30 to 55 s each on 16 vCPUs (Intel Xeon).", "a further r²SCAN relaxation in our DFT code, 2 runs (108 atoms): 256 to 395 s each on 8 vCPUs (Intel Xeon).", "a further HSE06 single point in our DFT code (108 atoms): 473 s on 8 vCPUs (Intel Xeon)."]}